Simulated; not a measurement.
{"formula": "LiInSi2O6", "space_group": "C2/c", "property": "relaxed structure and formation energy", "method": {"name": "r²SCAN", "program": "dft", "known_error": "On oxides and halides in our tests, it missed measured formation enthalpies by 0.07 eV per atom and volumes by 1% on average. Its competing phases and elements may have used any of our builds. Put on one zero, their energies agreed within 0.13 meV per atom in nine of ten, but about one magnetic run in fifty ended in another state."}, "notes": ["The hull is built from a list of measured and predicted phases of these elements, in the same method. Most of those were relaxed by a learned potential and then loosely by DFT, which in a few left the potential's cell as it was.", "A label such as O1 counts that element's sites, in the structure's order.", "The formation energy is relative to bcc Li, tetragonal In, diamond Si and O₂ molecules.", "Our list of phases has no other structure of this formula, so none was compared.", "The gap in r²SCAN is typically 20 to 30% too narrow, by our tests."], "caution": "Some of these results are doubtful; see the notes after them.", "structure": {"cell": {"a": 9.812, "b": 9.104, "c": 5.393, "beta": 110.59}, "sites": [["Li", "4e", 0, 0.258, 0.25], ["In", "4e", 0, 0.6082, 0.25], ["Si", "8f", 0.1978, 0.0849, 0.7192], ["O", "8f", 0.1229, 0.417, 0.1641], ["O", "8f", 0.1267, 0.2431, 0.6305], ["O", "8f", 0.1465, 0.0194, 0.9552]], "relaxed_in": "r²SCAN", "before_relaxation": {"source": "a guess, made by putting other elements into a known structure and scaling its cell", "space_group": "C2/c", "cell": {"a": 9.886, "b": 9.098, "c": 5.345, "beta": 107.56}, "sites": [["Li", "4e", 0, 0.1978, 0.25], ["In", "4e", 0, 0.6064, 0.25], ["Si", "8f", 0.2087, 0.0859, 0.7516], ["O", "8f", 0.1195, 0.4199, 0.153], ["O", "8f", 0.1421, 0.2436, 0.6802], ["O", "8f", 0.1524, 0.0105, 0.9799]]}}, "values": {"formation_energy_eV_per_atom": -2.656, "energy_above_hull_meV_per_atom": 0, "cohesive_energy_eV_per_atom": 5.69, "band_gap_eV": 4.58, "gap_is_direct": false, "least_direct_gap_eV": 4.71, "density_g_per_cm3": 4.03, "volume_Å3_per_atom": 11.28, "magnetic_order": "none", "dimensions_of_bonding": 3, "is_polar": false, "nearest_neighbours_Å": {"Si–O": 1.6, "Li–O": 2.0, "In–O": 2.09}, "neighbours": {"Li": "4 O (2 at 2.00 and 2 at 2.04 Å) [LiO₄, with angles of 90, 91, 94 and 172°]", "In": "6 O (2 at 2.09, 2 at 2.15 and 2 at 2.26 Å) [InO₆ octahedron, angles 79 to 102°]", "Si": "4 O (1 at 1.60, 2 at 1.64 and 1 at 1.65 Å) [SiO₄ tetrahedron, angles 106 to 115°]", "O1": "1 Si at 1.65 Å, 1 Li at 2.04 Å and 2 In at 2.15 and 2.26 Å", "O2": "1 Si at 1.60 Å, 1 Li at 2.00 Å and 1 In at 2.09 Å", "O3": "2 Si at 1.64 Å (143° apart)"}, "shortest_distances_of_other_pairs_Å": {"Li–In": 2.96, "Li–Si": 3.03, "Si–Si": 3.11, "In–Si": 3.33, "In–In": 3.34}, "lowest_mixture_of_other_formulas": [{"formula": "In2Si2O7", "space_group": "C2/m", "share_of_atoms": 0.55, "formation_energy_eV_per_atom": -2.511, "structure_is_from": "the Materials Project"}, {"formula": "Li2Si2O5", "space_group": "Ccc2", "share_of_atoms": 0.45, "formation_energy_eV_per_atom": -2.833, "structure_is_from": "the Materials Project"}], "energy_above_that_mixture_meV_per_atom": 0}, "measured": ["Measured at an unlisted temperature: a = 9.807 Å, b = 9.055 Å, c = 5.383 Å and β = 110.49° (Redhammer and Roth, Zeitschrift für Kristallographie, 2004; COD 9008457). The relaxed volume is 0.7% larger. In the measured cell, the relaxed fractional coordinates put every atom within 0.07 Å of its measured place.", "Measured: volume 11.19 Å³/atom (diffraction)."], "notes_on_the_results": {"notes": ["DFT reaches this structure both by itself and after a learned potential has taken the relaxation's first steps. No distortion of lower symmetry was looked for, except any that an order of spins or orbitals brings, so the crystal may be unstable against one.", "The crystal's relaxation moved far from the starting structure.", "Through its 4 O, Li shares edges with 3 In, and corners with 4 Si. Through its 6 O, In shares edges with 3 Li and 2 In, and corners with 6 Si. Through its 4 O, Si shares corners with 2 Li, 3 In and 2 Si (Si–O–Si 143°).", "The relaxed crystal is itself among the listed phases, one from the Materials Project, and the Materials Project or the COD lists a sample in its space group.", "No moments survive from a start with parallel spins.", "The band gap is indirect, from a point near k = (0, 0.55, 0) to Γ. The least direct gap lies at Γ. Here k is in the reciprocal axes of the conventional cell."]}, "run_times": {"relaxation_and_ground_state": ["The learned potential PET-MAD, first guess at the structure, which DFT may not use (20 atoms): 13 s on 4 vCPUs (AMD EPYC).", "r²SCAN single point, 2 runs (20 atoms, 45 k-points, spin-polarised): 21 to 22 s each on 4 vCPUs (Intel Xeon).", "r²SCAN single point (20 atoms, 168 k-points): 7 s on 16 vCPUs (Intel Xeon).", "r²SCAN relaxation, 2 runs (20 atoms): 7 s (45 k-points, 4 steps) and 9 s (30 k-points, 7 steps) on 16 vCPUs (Intel Xeon).", "r²SCAN single point with band energies (20 atoms, 45 k-points, bands at 106 k-points): 30 s on 16 vCPUs (Intel Xeon).", "r²SCAN single point with band energies (20 atoms, 45 k-points, bands at 15 k-points): 15 s on 4 vCPUs (Intel Xeon).", "Together these used 19 vCPU-minutes."]}}